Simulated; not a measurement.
{"formula": "C12H18", "space_group": "P-1", "property": "Bader charges", "method": {"name": "r²SCAN+rVV10, with Bader's analysis of the density", "program": "our DFT code", "known_error": "In our tests on over 100 crystals, our DFT code's and VASP's mean charges of an element differed by 0.01 e in the median, and by about 0.3 e at most, in perchlorates, where our DFT code's match a calculation with all the electrons."}, "notes": ["A Bader charge is not an oxidation state: in a salt it's usually smaller, and in an alloy it also counts how the atoms share the space.", "Our own script averages the atoms' charges, and gives any maximum of the density on a bond between two like atoms of a non-metal or metalloid to those atoms.", "The remaining notes are on the crystal's structure and ground state.", "In a crystal of molecules, the gap in r²SCAN+rVV10 was typically 35 to 45% narrower than by G₀W₀ in our tests."], "values": {"mean_charges_e": {"C": -0.03, "H": 0.02}, "mean_basin_volumes_Å3": {"C": 9.4, "H": 6.3}}, "structure": {"cell": {"a": 5.17, "b": 5.977, "c": 7.946, "alpha": 104.52, "beta": 100.06, "gamma": 101.01}, "sites": [["C", "2i", 0.0669, 0.118, 0.1841], ["C", "2i", 0.1201, 0.8156, 0.9326], ["C", "2i", 0.1518, 0.2557, 0.3798], ["C", "2i", 0.1816, 0.9296, 0.117], ["C", "2i", 0.2626, 0.6276, 0.8615], ["C", "2i", 0.3672, 0.8451, 0.242], ["H", "2i", 0.02, 0.1857, 0.4587], ["H", "2i", 0.1474, 0.4418, 0.3992], ["H", "2i", 0.1644, 0.4509, 0.8672], ["H", "2i", 0.271, 0.6114, 0.723], ["H", "2i", 0.3574, 0.2532, 0.4391], ["H", "2i", 0.324, 0.882, 0.3743], ["H", "2i", 0.3441, 0.6532, 0.1922], ["H", "2i", 0.4712, 0.6727, 0.9389], ["H", "2i", 0.4185, 0.0701, 0.7418]], "relaxed_in": "r²SCAN+rVV10", "starting_structure": "a measured one from the Crystallography Open Database"}, "ground_state": {"method": "r²SCAN+rVV10", "program": "our DFT code", "energy_above_hull_meV_per_atom": 66, "magnetic_order": "none"}, "notes_on_the_results": {"notes": ["The remaining notes are on the crystal's structure and ground state.", "Its volume ends 7% smaller than in the measured structure from which it began. The calculation leaves out thermal and zero-point expansion."]}, "run_times": {"this_property": ["Our DFT code, r²SCAN+rVV10 single point with Bader charges (30 atoms, 210 k-points): 13 s on 16 vCPUs (AMD EPYC)."]}}